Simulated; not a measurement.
{"formula": "C8H10Cu2F4N4O2", "space_group": "P2_1/c", "property": "orbital make-up of the electronic states", "method": {"name": "r²SCAN+rVV10, with Löwdin's projections of the states", "program": "our DFT code", "known_error": "In our tests on 61 crystals, our DFT code and VASP agreed within 0.05 eV on a centre and 1 point on a share nine times in ten, but another choice of orbitals often changes a share by 10 to 60% of itself, and typically moves a centre by 0.1 eV, or by 0.3 for an early metal's d and 0.7 for a metal's p."}, "notes": ["Our DFT code projects the states on free atoms' orbitals, made orthogonal by Löwdin's method, and our own script averages over energy, so counts and shares are approximate.", "A shell's centre is the mean energy of the middle 80% of its filled states, over all its element's atoms, and its marks are the means around their 10% and 90% points. Its count includes its share of the bonds, so a formally empty shell has one too.", "What a shell has below the lowest energy that is counted, as in the 2s bands of N, O and F, is left out, so its count can be short.", "Energies are from the valence-band top, and states are counted down to −12 eV. A shell may have gaps between its marks, so its centre is a mean and needn't be a level. Weight in a distant band can pull a mark far out, and the centre too.", "The shares of the highest filled and the lowest empty state are means over any states that are degenerate with them. Those within 0.3 eV can differ, since a flatter band nearby can outweigh that state.", "The rest of the states lies in shells that aren't named, such as most elements' outer s, or in no orbital, as between the atoms. Most metals' empty p shells aren't projected on, so their neighbours' counts and shares take in part of that weight.", "The remaining notes are on the crystal's structure and ground state.", "r²SCAN binds monovalent Cu in oxides too weakly against divalent Cu and the metal, by about 0.1 eV for each Cu atom in our test against measurement. So it makes Cu₂O unstable against CuO and Cu, though the real one is stable.", "Without a U, the gap in r²SCAN+rVV10 of a compound with moments on an open d shell can be several times too narrow.", "r²SCAN+rVV10 can choose the wrong magnetic order, or give one to a crystal that really has none."], "values": {"filled_shells": {"Cu 3d": {"electrons_per_atom": 9.2, "centre_eV": -2.19, "lower_mark_eV": -4.9, "upper_mark_eV": -0.7}, "C 2p": {"electrons_per_atom": 2.3, "centre_eV": -6.14, "lower_mark_eV": -9.3, "upper_mark_eV": -2.9}, "O 2p": {"electrons_per_atom": 5.0, "centre_eV": -5.25, "lower_mark_eV": -8.7, "upper_mark_eV": -2.2}, "N 2p": {"electrons_per_atom": 3.2, "centre_eV": -5.18, "lower_mark_eV": -8.7, "upper_mark_eV": -2.2}, "H 1s": {"electrons_per_atom": 0.5, "centre_eV": -7.15, "lower_mark_eV": -9.1, "upper_mark_eV": -4.3}, "F 2p": {"electrons_per_atom": 5.7, "centre_eV": -3.75, "lower_mark_eV": -5.6, "upper_mark_eV": -2.0}}, "shares_within_0.3_eV_of_the_valence_band_top_percent": {"Cu 3d": 69, "N 2p": 12, "F 2p": 9, "O 2p": 2, "C 2p": 1, "H 1s": 1, "the rest": 6}, "shares_within_0.3_eV_of_the_conduction_band_bottom_percent": {"Cu 3d": 37, "C 2p": 29, "N 2p": 19, "F 2p": 7, "O 2p": 3, "the rest": 4}, "shares_of_the_highest_filled_state_percent": {"Cu 3d": 65, "N 2p": 15, "F 2p": 11, "C 2p": 2, "O 2p": 1, "H 1s": 1, "the rest": 6}, "shares_of_the_lowest_empty_state_percent": {"Cu 3d": 42, "C 2p": 26, "N 2p": 17, "F 2p": 7, "O 2p": 4, "H 1s": 1, "the rest": 4}}, "structure": {"cell": {"a": 7.935, "b": 7.521, "c": 10.134, "beta": 116.3}, "sites": [["Cu", "4e", 0.1141, 0.0986, 0.4183], ["C", "4e", 0.2826, 0.5617, 0.6827], ["C", "4e", 0.3912, 0.1149, 0.7297], ["C", "4e", 0.4312, 0.6099, 0.653], ["C", "4e", 0.4856, 0.524, 0.9247], ["O", "4e", 0.1053, 0.6287, 0.2725], ["N", "4e", 0.3112, 0.5168, 0.8183], ["N", "4e", 0.3639, 0.072, 0.5935], ["H", "4e", 0.0777, 0.7209, 0.3308], ["H", "4e", 0.1263, 0.5149, 0.3284], ["H", "4e", 0.1386, 0.5599, 0.5982], ["H", "4e", 0.2677, 0.1539, 0.7421], ["H", "4e", 0.4089, 0.642, 0.5424], ["F", "4e", 0.0381, 0.6427, 0.9315], ["F", "4e", 0.1714, 0.1557, 0.9183]], "relaxed_in": "r²SCAN+rVV10", "starting_structure": "a measured one from the Crystallography Open Database"}, "ground_state": {"method": "r²SCAN+rVV10", "program": "our DFT code", "energy_above_hull_meV_per_atom": 200, "magnetic_order": "antiferromagnetic"}, "notes_on_the_results": {"notes": ["The remaining notes are on the crystal's structure and ground state.", "Its volume ends 5% smaller than in the measured structure from which it began. The calculation leaves out thermal and zero-point expansion."]}, "run_times": {"this_property": ["Our DFT code, r²SCAN+rVV10 single point with density of states (60 atoms, 48 k-points, 384-point k-mesh for the density of states, spin-polarised): 5.4 min on 16 vCPUs (AMD EPYC)."]}}